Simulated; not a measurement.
{"formula": "Na3CrV3S8", "space_group": "R3m", "property": "relaxed structure and formation energy", "method": {"name": "r²SCAN", "program": "dft", "known_error": "On magnetic metals in our tests, it missed measured formation enthalpies by 0.08 eV per atom and volumes by 2% on average. Its competing phases and elements may have used any of our builds. Put on one zero, their energies agreed within 0.13 meV per atom in nine of ten, but about one magnetic run in fifty ended in another state."}, "notes": ["A learned potential took the relaxation's first steps, and DFT finished it. No distortion of lower symmetry was looked for, except any that an order of spins or orbitals brings, so the crystal may be unstable against one.", "The hull is built from a list of measured and predicted phases of these elements, in the same method. Most of those were relaxed by a learned potential and then loosely by DFT, which in a few left the potential's cell as it was.", "In our tests the cohesive energies of 22 transition metals missed by 0.4 eV per atom on average, and a compound carries its elements' errors in proportion.", "The states at the Fermi level are averaged over about 0.1 eV.", "A label such as S1 counts that element's sites, in the structure's order.", "Our list of phases has no other structure of this formula, so none was compared.", "Without a U, r²SCAN can turn an insulating sulfide or selenide with moments into a metal, as r²SCAN did GaV₄S₈ in our tests, though most such metals had no gap in HSE06 either.", "r²SCAN can give a metal moments that are too large, or that the real one lacks, and can choose the wrong order."], "caution": "Some of these results are doubtful; see the notes after them.", "values": {"formation_energy_eV_per_atom": -1.253, "energy_above_hull_meV_per_atom": 12, "cohesive_energy_eV_per_atom": 4.21, "band_gap_eV": 0.0, "states_at_fermi_level_per_eV_per_atom": 0.24, "unenhanced_sommerfeld_coefficient_mJ_per_K2_per_mol_of_atoms": 0.56, "density_g_per_cm3": 3.15, "volume_Å3_per_atom": 18.65, "magnetic_order": "ferromagnetic", "kind_of_order_is_decided_in_this_method": false, "net_moment_μB_per_formula_unit": 8.0, "dimensions_of_bonding": 3, "is_polar": true, "nearest_neighbours_Å": {"V–S": 2.38, "Cr–S": 2.4, "Na–S": 2.79}, "neighbours": {"Na": "6 S at 2.79 to 2.84 Å [NaS₆ octahedron, angles 75 to 108°]", "Cr": "6 S (3 at 2.40 and 3 at 2.43 Å) [CrS₆ octahedron]", "V": "6 S at 2.38 to 2.50 Å [VS₆ octahedron, angles 81 to 95°]", "S1": "3 V at 2.38 Å and 3 Na at 2.79 Å", "S2": "3 V at 2.50 Å and 3 Na at 2.83 Å", "S3 and S4": "2 V at 2.39 to 2.45 Å, 1 Cr at 2.40 to 2.43 Å and 2 Na at 2.82 to 2.84 Å"}, "shortest_distances_of_other_pairs_Å": {"V–V": 3.23, "Na–Na": 3.34, "Cr–V": 3.49, "Na–V": 3.87, "Na–Cr": 3.88}, "lowest_mixture_of_other_formulas": [{"formula": "NaV2S4", "space_group": "C2/m", "share_of_atoms": 0.467, "formation_energy_eV_per_atom": -1.227, "structure_is_from": "Alexandria"}, {"formula": "NaCrS2", "space_group": "R-3m", "share_of_atoms": 0.267, "formation_energy_eV_per_atom": -1.269, "structure_is_from": "the Materials Project"}, {"formula": "NaVS2", "space_group": "R-3m", "share_of_atoms": 0.267, "formation_energy_eV_per_atom": -1.327, "structure_is_from": "the Materials Project"}], "energy_above_that_mixture_meV_per_atom": 12}, "structure": {"cell": {"a": 6.979, "c": 19.897}, "sites": [["Na", "9b", 0.1595, 0.8405, 0], ["Cr", "3a", 0, 0, 0.1691], ["V", "9b", 0.1541, 0.8459, 0.5003], ["S", "3a", 0, 0, 0.4258], ["S", "3a", 0, 0, 0.896], ["S", "9b", 0.1674, 0.8326, 0.237], ["S", "9b", 0.1671, 0.8329, 0.7698]], "relaxed_in": "r²SCAN", "before_relaxation": {"source": "a calculated one from the Alexandria database", "space_group": "R-3m", "cell": {"a": 7.009, "c": 20.074}, "sites": [["Na", "9d", 0.5, 0, 0.5], ["Cr", "3a", 0, 0, 0], ["V", "9e", 0.5, 0, 0], ["S", "6c", 0, 0, 0.2653], ["S", "18h", 0.1666, 0.8334, 0.6003]]}}, "notes_on_the_results": {"notes": ["The crystal's relaxation began in space group R-3m with 15 atoms in the primitive cell, and didn't keep that symmetry.", "Through its 6 S, Na shares edges with 4 Na, 2 Cr and 4 V, and corners with 6 V. Through its 6 S, Cr shares edges with 6 Na and 6 V. Through its 6 S, V shares edges with 4 Na, 2 Cr and 4 V, and corners with 6 Na.", "The formation energy is relative to bcc Na, antiferromagnetic bcc Cr, bcc V and orthorhombic S₈.", "The magnetic order is undecided, since an order that lay near or below parallel spins in rougher runs has no final run on this structure.", "It has no gap, as the valence and conduction bands overlap, by at least 0.27 eV."]}, "run_times": {"relaxation_and_ground_state": ["The learned potential PET-OMat, first guess at the structure, which DFT may not use (15 atoms): 6 s on 4 vCPUs (AMD EPYC).", "r²SCAN single point, 2 runs (15 atoms): 12 s (196 k-points, light settings) and 14 s (50 k-points, spin-polarised) on 4 vCPUs (Intel Xeon).", "r²SCAN single point, 22 runs (spin-polarised): from 5 s (15 atoms, 200 k-points, light settings) to 2.3 min (30 atoms, 200 k-points) on 16 vCPUs, summing to 14 min.", "r²SCAN relaxation, 7 runs (spin-polarised): from 11 s (15 atoms, 162 k-points, 5 steps) to 3.0 min (30 atoms, 72 k-points, 9 steps) on 16 vCPUs, summing to 9.7 min.", "r²SCAN single point with band energies, 2 runs (15 atoms, 336 k-points, spin-polarised): 22 s (bands at 28 k-points) and 96 s (bands at 242 k-points) on 16 vCPUs.", "Together these used 6.7 vCPU-hours."]}}